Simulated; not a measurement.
{"reaction": "AsH2(NiPr2) → AsH + HNiPr2", "what": "Reductive elimination of H–NiPr2 from (diisopropylamino)arsine, in the gas", "ligands": {"NiPr2": "diisopropylamido"}, "about": "Each species is calculated as one uncharged molecule in vacuum, in its lowest form found, whatever its form in a real solid, liquid or vapour. Molecules are chosen to fill series, and some have never been made.", "series": ["Reductive elimination of H–NiPr2 from MH2(NiPr2), in the gas", "Reductive elimination of H–X from AsH2X, in the gas"], "method": {"program": "The DFT code, in Gaussian basis sets, with all electrons and scalar relativity (X2C).", "structures": "Shapes, conformers and spins were searched with the learned potential OrbMol-v2. The lowest few of each spin were then relaxed in PBE0-D3(BJ), which also gave the harmonic vibrations. That used x2c-TZVPPall on C and H, and the energies' basis on other atoms.", "energies": "Single points on those structures, each with a search for lower electronic states, in x2c-TZVPPall (quadruple zeta from K on) with added diffuse functions, and with no counterpoise correction. Open shells are unrestricted, and so is a singlet where that lowers it. Each species has the spin that is lowest in ωB97M-V, which is the main method. ωB97M(2) is a double hybrid.", "CCSD(T)": "On restricted Hartree–Fock orbitals, in x2c-TZVPPall, plus MP2's change on going to x2c-QZVPPall with added diffuse functions. Hf to Hg instead have cc-pwCVTZ-PP and cc-pwCVQZ-PP, with core potentials. The valence is correlated, with any shells just under it, and the rest is frozen. It isn't extrapolated to a complete basis.", "thermal_terms": "An ideal gas at 1 bar, of rigid rotors with PBE0-D3(BJ)'s unscaled harmonic vibrations. The entropy of modes under about 100 cm⁻¹ is damped by Grimme's formula. Only one conformer counts, so entropies and free energies of floppy molecules are rough. All the methods share these terms, and the spin–orbit shift.", "charges_and_bond_orders": "Intrinsic charges and spin populations come from the DFT code's own form of intrinsic atomic orbitals, and bond orders are Wiberg–Mayer indices in similar orbitals.", "spin_orbit_coupling": "Only degenerate radicals' first-order lowering is counted, from their PBE0 orbitals, or for a free atom from the DFT code's built-in PBE atom."}, "check_against_measurements": "This reaction counts as unchecked, as the check had too few cases like it. On 16 measured enthalpies of reductive elimination (of H2, CH4, SiH4 or a halogen, mostly from groups 13 and 14), ωB97M-V is off by a mean of 11 kJ/mol (3.7%), and passes the marks that were set beforehand.", "check_of_the_search": "Of 139 random reactions that were searched again, with 2.5 times the effort and other random starts, 0 of 263 species and 2 of 32 saddles came out over 4 kJ/mol lower. The largest fall in a barrier was 41 kJ/mol (13%). The reaction enthalpies moved by a mean of 0.1 kJ/mol (0.04%). That leaves out 1 whose repeat hadn't ended.", "products_less_reactants": {"enthalpy_at_298_K_kJ_per_mol": {"ωB97M-V": 108.7, "PBE0-D3(BJ)": 112.6, "r²SCAN-D4": 108.6, "ωB97M(2)": 118.0, "CCSD(T)": 109.3}, "agreement": "The 5 values agree on its sign. They span 9 kJ/mol, or 9% of ωB97M-V's.", "its_parts_kJ_per_mol": {"ωB97M-V electronic energy": 106.7, "spin–orbit shift": -0.7, "PBE0-D3(BJ) zero-point energy": -1.0, "heating to 298 K": 3.7}, "PBE0-D3(BJ)_entropy_at_298_K_J_per_mol_K": 160, "ωB97M-V_Gibbs_energy_at_1_bar_kJ_per_mol": {"298 K": 61, "500 K": 28, "700 K": -3}, "D3(BJ)_dispersion's_part_of_PBE0's_value_kJ_per_mol": 16.9}, "barrier": {"path": "One step, in the reactant's spin, in which a hydrogen moves from the centre to the ligand, which leaves. No other mechanism was searched, and one may be faster. No saddle in the product's spin was searched, nor the crossing to it, so the real rate may be higher or lower by powers of ten.", "search": "It's the lowest found in 32 tries with the learned potential OrbMol-v2, refined in PBE0-D3(BJ). Only the potential's own saddle, which lies close by, was followed downhill to both sides.", "check_against_measurements": "This reaction counts as unchecked, as the check had too few cases like it. A check on 9 measured activation energies (of β-hydride elimination from alkyls of B, Al and Ga, and of the decay of SiH4, Si2H6 and GeH4) missed its marks, as only 5 gave a saddle in PBE0. With ωB97M-V added for such saddles, 9 of the same cases give one, and ωB97M-V is off by a mean of 10 kJ/mol (6.3%), and most on Si2H6, whose saddle lies under its products. Its changes between like molecules are 83% off, and too few are clear for a verdict.", "notes": ["The saddle is a singlet, and leads to products of that spin or to their complex. Reaching the triplet product needs a change of spin, and a saddle in that spin may lie lower."], "from_the_separate_reactants_to_the_saddle_without_tunnelling": {"enthalpy_at_298_K_kJ_per_mol": {"ωB97M-V": 173.4, "PBE0-D3(BJ)": 163.3, "r²SCAN-D4": 156.2, "ωB97M(2)": 170.9, "CCSD(T)": 165.9}, "agreement": "The 5 values agree on its sign. They span 17 kJ/mol, or 10% of ωB97M-V's.", "its_parts_kJ_per_mol": {"ωB97M-V electronic energy": 179.6, "spin–orbit shift": 0.0, "PBE0-D3(BJ) zero-point energy": -5.8, "heating to 298 K": -0.4}, "PBE0-D3(BJ)_entropy_at_298_K_J_per_mol_K": -2, "ωB97M-V_Gibbs_energy_at_1_bar_kJ_per_mol": {"298 K": 174, "500 K": 174, "700 K": 175}, "D3(BJ)_dispersion's_part_of_PBE0's_value_kJ_per_mol": -0.6}, "saddle_in_PBE0-D3(BJ)": {"imaginary_wavenumber_cm⁻¹": 1492, "breaking": [{"bond": "As–H", "length_Å": 1.633, "order": 0.64}, {"bond": "As–N", "length_Å": 2.028, "order": 0.89}], "forming": [{"bond": "N–H", "length_Å": 1.41, "order": 0.31}], "moving_hydrogen's_intrinsic_charge_e": 0.18, "centre's_intrinsic_charge_e": -0.03, "atoms_Å": "As 0.000 0.000 0.000; H -1.337 0.394 -0.851; H 0.779 0.414 -1.241; C -0.821 -0.822 -3.478; C -0.960 -1.750 -2.281; C 0.303 -2.569 -2.072; N -1.383 -0.992 -1.104; C -2.364 -1.578 -0.197; C -3.722 -1.718 -0.869; C -1.916 -2.882 0.447; H -1.749 -0.279 -3.655; H -0.571 -1.390 -4.375; H -0.025 -0.093 -3.311; H -1.781 -2.444 -2.496; H 0.203 -3.272 -1.246; H 0.535 -3.135 -2.976; H 1.154 -1.918 -1.857; H -2.474 -0.834 0.604; H -4.039 -0.769 -1.301; H -3.706 -2.469 -1.662; H -4.470 -2.034 -0.139; H -2.616 -3.178 1.231; H -0.928 -2.777 0.899; H -1.879 -3.692 -0.285"}}, "rates": {"method": "Transition-state theory for this one path, with no tunnelling or recrossing. It's capped where the step or its reverse would outrun the collisions of hard spheres 5 Å across. No saddle in the product's spin was searched, nor the crossing to it, so the real rate may be higher or lower by powers of ten. It's the forward rate alone, in the high-pressure limit, so a small molecule at a reactor's pressure can be far slower, and a surface far faster. The rates aren't checked against measurements, and an error of 10 kJ/mol changes one 8-fold at 300 °C. The methods share their entropies, whose error can be tenfold too, and isn't in the spread.", "200 °C": {"log10_of_the_rate_per_s": {"ωB97M-V": -6.2, "PBE0-D3(BJ)": -5.1, "r²SCAN-D4": -4.3, "ωB97M(2)": -6.0, "CCSD(T)": -5.4}, "spread_across_methods_in_powers_of_ten": 1.9, "in_ωB97M-V": {"set_by": "the saddle", "ΔH_kJ_per_mol": 173, "log10_of_the_prefactor_of_exp(−ΔH/RT)_per_s": 12.8}}, "300 °C": {"log10_of_the_rate_per_s": {"ωB97M-V": -2.8, "PBE0-D3(BJ)": -1.9, "r²SCAN-D4": -1.3, "ωB97M(2)": -2.6, "CCSD(T)": -2.1}, "spread_across_methods_in_powers_of_ten": 1.6, "in_ωB97M-V": {"set_by": "the saddle", "ΔH_kJ_per_mol": 172, "log10_of_the_prefactor_of_exp(−ΔH/RT)_per_s": 12.9}}, "400 °C": {"log10_of_the_rate_per_s": {"ωB97M-V": -0.4, "PBE0-D3(BJ)": 0.4, "r²SCAN-D4": 0.9, "ωB97M(2)": -0.2, "CCSD(T)": 0.2}, "spread_across_methods_in_powers_of_ten": 1.3, "in_ωB97M-V": {"set_by": "the saddle", "ΔH_kJ_per_mol": 172, "log10_of_the_prefactor_of_exp(−ΔH/RT)_per_s": 12.9}}}, "species": [{"species": "AsH2(NiPr2)", "name": "(diisopropylamino)arsine", "formula": "C6H16AsN", "spin": "singlet", "starts_relaxed": {"by the learned potential": 32, "by DFT, until clearly higher": 3}, "in_PBE0-D3(BJ)": {"bonds_to_the_centre": [{"ligand": "H", "count": 1, "distances_Å": {"As–H": 1.522}, "bond_order": 0.96, "relaxed_force_constant_N_per_m": 274, "ligand's_intrinsic_charge_e": -0.04}, {"ligand": "H", "count": 1, "distances_Å": {"As–H": 1.538}, "bond_order": 0.94, "relaxed_force_constant_N_per_m": 248, "ligand's_intrinsic_charge_e": -0.07}, {"ligand": "NiPr2", "count": 1, "distances_Å": {"As–N": 1.841}, "bond_order": 0.94, "relaxed_force_constant_N_per_m": 298, "ligand's_intrinsic_charge_e": -0.25}], "angles_degrees": {"H–As–H": [91], "H–As–N": [95, 100]}, "centre's_charge_e": {"intrinsic": 0.35, "Bader": 1.06}, "dipole_moment_D": 1.03, "highest_filled_level_eV": -6.12, "orbital_gap_eV": 5.83, "zero_point_energy_kJ_per_mol": 553.5, "entropy_at_298_K_J_per_mol_K": 436, "strongest_harmonic_infrared_bands_[cm⁻¹,km/mol]": [[1232, 102], [2079, 167], [2173, 124], [3121, 138], [3137, 59]], "atoms_Å": "As 0.000 0.000 0.000; H 1.153 -0.253 -0.960; H 0.756 1.173 0.648; C -1.257 -0.677 2.862; C -0.601 -1.804 2.067; C -1.650 -2.617 1.324; N 0.451 -1.365 1.150; C 1.835 -1.482 1.601; C 2.155 -0.688 2.863; C 2.244 -2.943 1.752; H -0.519 -0.082 3.400; H -1.812 -0.009 2.197; H -1.968 -1.078 3.587; H -0.116 -2.470 2.785; H -1.187 -3.463 0.815; H -2.149 -2.001 0.571; H -2.414 -2.992 2.008; H 2.440 -1.067 0.790; H 3.224 -0.733 3.083; H 1.624 -1.092 3.729; H 1.878 0.361 2.748; H 3.311 -3.016 1.968; H 2.035 -3.493 0.833; H 1.713 -3.433 2.571"}}, {"species": "AsH", "name": "arsenic monohydride", "formula": "HAs", "spin": "triplet", "⟨S²⟩_in_ωB97M-V": 2.004, "spins_tried": ["singlet", "triplet"], "starts_relaxed": {"by the learned potential": 18, "by DFT, until clearly higher": 2}, "in_PBE0-D3(BJ)": {"bonds_to_the_centre": [{"ligand": "H", "count": 1, "distances_Å": {"As–H": 1.528}, "bond_order": 1.0, "relaxed_force_constant_N_per_m": 274, "ligand's_intrinsic_charge_e": -0.01}], "centre's_charge_e": {"intrinsic": 0.01, "Bader": 0.28}, "centre's_intrinsic_spin_population": 2.05, "dipole_moment_D": 0.14, "highest_filled_level_eV": -6.99, "orbital_gap_eV": 4.14, "zero_point_energy_kJ_per_mol": 12.9, "entropy_at_298_K_J_per_mol_K": 208, "strongest_harmonic_infrared_bands_[cm⁻¹,km/mol]": [[2162, 119]], "atoms_Å": "As 0.000 0.000 0.000; H -1.428 -0.419 0.349"}}, {"species": "HNiPr2", "name": "diisopropylamine", "formula": "C6H15N", "smiles": "CC(C)NC(C)C", "spin": "singlet"}], "run_times": ["search over shapes, conformers and spins, with the learned potential OrbMol-v2, 3 runs (2 to 24 atoms): 13 to 187 s each on 4 vCPUs (AMD EPYC).", "PBE0-D3(BJ) relaxations and vibrations, in the DFT code, 2 runs (22 to 24 atoms): 46 to 327 s each on 8 vCPUs (AMD EPYC).", "single points in four functionals, with PBE0's charges and bond orders, in the DFT code, 3 runs (22 to 24 atoms): 59 to 204 s each on 8 vCPUs (AMD EPYC).", "PBE0-D3(BJ) relaxations and vibrations, in the DFT code (2 atoms): 11 s on 4 vCPUs (AMD EPYC).", "single points in four functionals, with PBE0's charges and bond orders, in the DFT code (2 atoms): 10 s on 4 vCPUs (AMD EPYC).", "CCSD(T) in a triple-zeta basis, and MP2 in a quadruple-zeta one, in the DFT code, 2 runs (24 atoms): 424 to 479 s each on 32 vCPUs (AMD EPYC).", "CCSD(T) in a triple-zeta basis, and MP2 in a quadruple-zeta one, in the DFT code (2 atoms): 4 s on 4 vCPUs (AMD EPYC).", "CCSD(T) in a triple-zeta basis, and MP2 in a quadruple-zeta one, in the DFT code (22 atoms): 198 s on 16 vCPUs (AMD EPYC).", "search for the saddle point, with the learned potential OrbMol-v2 (24 atoms): 384 s on 4 vCPUs (AMD EPYC).", "PBE0-D3(BJ) saddle search and vibrations, in the DFT code (24 atoms): 129 s on 8 vCPUs (AMD EPYC)."]}